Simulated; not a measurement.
{"formula": "C6H7BrO3", "space_group": "P2_12_12_1", "property": "point defect", "of": {"defect": "S on O's site", "site": ["O", "4a", 0.1795, 0.5268, 0.7352]}, "method": {"name": "r²SCAN+rVV10 supercell at one k-point, searched from several starting structures in PBEsol, corrected for its size, and set against HSE06's band edges", "program": "VASP 6.6.1, with our DFT code for the band edges and the permittivity, and pydefect 0.10.1 for the correction"}, "notes": ["Charges from +2 to −2 were calculated, in a supercell of 136 atoms whose images lie 10.5 Å apart. There, at one mean-value k-point, away from Γ, VASP relaxed 20 defect structures with PBEsol, and then, with r²SCAN+rVV10, the best at each charge that the defect held. A relaxation stops, often at its first step in the second functional, once it is predicted to gain under 4 meV more in the first or 8 meV in the second, and that gain is counted. One that runs out of steps may have up to 50 meV left. The size correction (after Kumagai and Oba) uses a static permittivity of 3.1 to 4.1 by axis. Of three sites it is on the one that is lowest at a charge of 0, by 0.85 and 1.06 eV in PBEsol. Its other charges were started only there, and on another site its levels may differ.", "An electron that might trap itself beside it wasn't sought. Only the nearest neighbours are listed, so longer bonds may be left out.", "The remaining notes are on the crystal's structure and ground state.", "In a crystal of molecules, the gap in r²SCAN+rVV10 was typically 35 to 45% narrower than by G₀W₀ in our tests."], "caution": "Some of these results are doubtful; see the notes after them.", "values": {"stable_charges": null, "transition_levels": null, "formation_energy_with_fermi_level_at_valence_band_top_eV": null, "formation_energy_with_fermi_level_in_mid_gap_eV": null}, "structure": {"cell": {"a": 6.341, "b": 8.372, "c": 12.366}, "sites": [["C", "4a", 0.0235, 0.1794, 0.1755], ["C", "4a", 0.0422, 0.5949, 0.4089], ["C", "4a", 0.1025, 0.4437, 0.8282], ["C", "4a", 0.1147, 0.7229, 0.2307], ["C", "4a", 0.1725, 0.3553, 0.7331], ["C", "4a", 0.2374, 0.4643, 0.9278], ["H", "4a", 0.0653, 0.9589, 0.6573], ["H", "4a", 0.0922, 0.2513, 0.3917], ["H", "4a", 0.0552, 0.3065, 0.6779], ["H", "4a", 0.1363, 0.8533, 0.23], ["H", "4a", 0.1842, 0.2231, 0.1806], ["H", "4a", 0.1672, 0.3969, 0.9949], ["H", "4a", 0.1613, 0.6483, 0.0226], ["O", "4a", 0.0158, 0.6733, 0.132], ["O", "4a", 0.1795, 0.5268, 0.7352], ["O", "4a", 0.2369, 0.6296, 0.9536], ["Br", "4a", 0.1533, 0.0412, 0.9791]], "relaxed_in": "r²SCAN+rVV10", "starting_structure": "a measured one from the Crystallography Open Database"}, "ground_state": {"method": "r²SCAN+rVV10", "program": "our DFT code", "energy_above_hull_meV_per_atom": 347, "magnetic_order": "none"}, "notes_on_the_results": {"notes": ["The band edges are HSE06's, by our DFT code, 5.4 eV apart. Aligned by the mean electrostatic potential, HSE06's valence-band top lies 0.48 eV below r²SCAN+rVV10's, and its conduction-band bottom 0.50 eV above r²SCAN+rVV10's, whose gap is 4.40 eV with the supercell's settings. Unless it is said below, a deep level stays put while those edges move, so its depth changes by that edge's shift.", "The defect's levels aren't settled, since at a charge of −2 a run didn't finish or didn't settle.", "The study goes on without counting those runs of the defect, so none of the numbers below is settled. As the Fermi level rises through the gap, the defect's charge goes from +1 to 0, then −1, then −2. (+1/0) lies 0.25 eV above the valence-band top and 5.12 eV below the conduction-band bottom. (0/−1) lies 4.32 eV above the valence-band top and 1.05 eV below the conduction-band bottom. (−1/−2) lies 4.63 eV above the valence-band top and 0.74 eV below the conduction-band bottom.", "At a charge of 0, it has 2 C at 1.80 Å, where O had 2 C at 1.43 Å, and lies 0.6 Å off the site, and 2 H atoms have moved 0.9 to 1.1 Å off their sites. At a charge of −1, with one unpaired electron and 63% of the atoms' spin on two C, it has 2 C at 1.80 to 1.83 Å, where O had 2 C at 1.43 Å, and lies 0.7 Å off the site, and one H atom has moved 1.5 Å away from the defect's site. At a charge of +1, with one unpaired electron and 44% of the atoms' spin on one S, it has 2 C at 1.81 Å, where O had 2 C at 1.43 Å, and lies 0.3 Å off the site. At a charge of −2, it has 1 C at 1.82 Å, where O had 2 C at 1.43 Å (of which 1 C is now 2.61 Å away), and lies 0.8 Å off the site, and one O atom has moved 0.8 Å off its site.", "Formation energy, not settled: −0.93 eV with the Fermi level in mid-gap (−1.18 eV at the valence-band top and −2.72 eV at the conduction-band bottom), with chemical potentials, counted from the elements at 0 K, of 0.00 eV for S and −2.59 eV for O, in equilibrium with elemental C, elemental S, solid (H₃O)Br·2H₂O from the Materials Project, solid CH₄ from the Materials Project and solid (H₃O)Br·3H₂O from the Materials Project. By these energies the crystal can't form from Br₂, H₂ and O₂ at 1000 K and 1 bar (−1.08 eV for Br, −0.71 eV for H and −1.10 eV for O), so, of the growths that its competing phases allow, the one that needs the least of those gases is taken, whether or not it is the best. Where the energy is below zero, the defect would form until it had moved the Fermi level. These energies put the crystal 347 meV per atom above its competing phases of other formulas, so it is taken as level with them, which narrows the chemical potentials' range or fixes them.", "At a charge of −1 the defect can capture a hole from the valence-band top, which frees 4.32 eV. Its luminescence isn't settled, since its levels aren't, so these numbers are only for information. The atoms then move, by 8.0 amu^½ Å in mass-weighted distance, and give 2.59 eV to phonons, so the emission peaks at 1.73 eV. Of that relaxation, 0.12 eV is the correction for the cell's size, mostly for the ions' polarisation beyond it. The motion and its forces are only those within the cell. By the forces that set off that motion, the phonons' mean energy is 34 meV, and so the Huang–Rhys factor is 75. That makes the band 0.70 eV wide at half its height in the cold, and 0.92 eV at 300 K. The two states' parabolas cross 0.29 eV up, which is the classical barrier to capture without light. Any error in HSE06's gap passes into these energies.", "At a charge of −2 at least one starting structure didn't settle, or rearranged the whole cell, and is left out. (+1/0) lies inside r²SCAN+rVV10's own valence band, and is in the gap only if it really stays put while that edge moves to HSE06's.", "The remaining notes are on the crystal's structure and ground state.", "Its volume ends 5% smaller than in the measured structure from which it began. The calculation leaves out thermal and zero-point expansion."], "on_the_method": {"known_error": "This sort of defect wasn't checked systematically, but donors' levels deeper than 0.1 eV were 0.4 eV from measured ones on average, and anion vacancies' 0.6 eV; formation energies were 0.5 eV off for Schottky and Frenkel pairs, nearly all in halides, and a like calculation of neutral oxygen vacancies was 0.8 eV off."}}, "run_times": {"this_property": ["Our DFT code, r²SCAN single point, 2 runs (68 atoms): 13 s (18 k-points) and 17 s (72 k-points) on 16 vCPUs.", "Our DFT code, r²SCAN single point with band energies, 3 runs (68 atoms): from 9 s (18 k-points, bands at 4 k-points) to 26 s (18 k-points, bands at 36 k-points) on 16 vCPUs (AMD EPYC), summing to 53 s.", "Our DFT code, HSE06 single point (68 atoms, 12 k-points): 82 s on 32 vCPUs (Intel Xeon).", "Our DFT code, r²SCAN DFPT Γ-point phonons, permittivity and Born charges with their ground state (68 atoms, 18 k-points, further k-points of its own for the field's response): 2.6 min on 16 vCPUs (AMD EPYC).", "pydefect, finite-size charge corrections, 23 runs: 2 to 3 s each on 4 vCPUs, summing to 53 s.", "Its runs, timed or not, include those on the perfect crystal, and any on an element, but not those behind its hull of competing phases."]}}